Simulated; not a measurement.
{"formula": "YSc3Pd2", "space_group": "Pmc2_1", "property": "optical response and colour of a metal", "method": {"name": "r²SCAN", "program": "dft", "known_error": "In our tests on 21 metals, its reflectance near 633 nm missed the measured one by 4 percentage points in the median, but by 19 to 28 in copper, TiN and AuAl₂, and in an earlier test by 38 in VN."}, "notes": ["The spectrum is that of independent particles, without local fields or spin–orbit coupling. The free electrons' damping isn't calculated, but taken as 0.1 eV. The transitions between bands are smeared by 0.1 eV, and their lifetimes, which would smooth peaks and dips, are left out.", "A reflectance is a flat surface's at normal incidence, and the colour is that of its mirror reflection in daylight. They and ε are means over polarisations. The film is free-standing and has that mean ε, and the sunlight is AM1.5G. The sphere is far smaller than the wavelength, and a value for a range is a mean over photon energy.", "The lowest plasmon is taken as the first energy at which ε₁ rises through zero with an ε₂ under 2, or under 5 if that zero is sharp. The strongest peak of energy loss can lie far higher. Over 8 eV ε₁ often grazes zero, so the plasmon can be many eV wide, and another zero could have counted. Its energy hasn't been tested against measurement."], "structure": {"cell": {"a": 4.626, "b": 8.341, "c": 6.75}, "sites": [["Y", "2a", 0, 0.0741, 0], ["Sc", "2a", 0, 0.3363, 0.3706], ["Sc", "2b", 0.5, 0.183, 0.6576], ["Sc", "2b", 0.5, 0.4279, 0.0341], ["Pd", "2a", 0, 0.3505, 0.766], ["Pd", "2b", 0.5, 0.1588, 0.2647]], "relaxed_in": "r²SCAN", "starting_structure": "a calculated one from the Alexandria database"}, "values": {"unscreened_plasma_energy_of_free_electrons_eV": 2.02, "least_unscreened_plasma_energy_over_polarisations_eV": 1.56, "polarisation_of_plasmon_and_onset": "along a", "lowest_plasmon_eV": 12.3, "interband_onset_eV": null, "reflectance_percent": {"450 nm": 42, "550 nm": 47, "633 nm": 54, "650 nm": 55}, "permittivity_at_633_nm": {"ε1": -3.0, "ε2": 15}, "interband_ε2": {"0.5 eV": 65, "0.75 eV": 33, "1 eV": 23, "1.25 eV": 22, "1.5 eV": 23, "2 eV": 14, "3 eV": 9.6, "5 eV": 8.7}, "plasmonic_quality_−ε1/ε2_at_633_nm": 0.2, "colour_CIELAB": {"L*": 75, "a*": 3, "b*": 7, "C*": 7}, "sunlight_absorbed_by_an_opaque_piece_percent": 47, "daylight_through_a_10_nm_film_percent": 34, "width_of_hyperbolic_range_eV": 0.0, "absorption_of_a_small_sphere_in_water_um2_per_um3": {"400 to 700 nm": 21, "700 to 1350 nm": 6.3}, "mean_interband_ε2_from_800_to_2500_nm": 30}, "ground_state": {"method": "r²SCAN", "program": "dft", "energy_above_hull_meV_per_atom": 17, "magnetic_order": "none"}, "notes_on_the_results": {"notes": ["The free electrons' plasma energy is 2.02 eV (2.5 along a, 1.9 along b and 1.6 along c). The plasmon is given for light polarised along a, where the crystal conducts best. That polarisation's ε₁ first rises through zero at 1.10 eV, but with an ε₂ of 20 that is too damped to count as a plasmon. The lowest zero that is sharp, or has little loss, is the plasmon at 12.30 eV.", "For light polarised along a, the ε₂ of the transitions between bands is already over 1 at 0.3 eV, the lowest energy that is looked at, so no onset is given. A clear window, in which it stays under 1 just above the plasmon, is looked for only where the plasmon lies under 5 eV.", "At 633 nm, depending on the polarisation, it reflects 55% along a, 55% along b and 52% along c, a contrast of 3 points.", "The absorption of a small sphere of it in water has no strong, clear peak between 0.5 and 5 eV, but rises to 60 μm² per μm³ by 5 eV. The sphere's plasmon needs ε₁ near −3.5 and a small ε₂.", "From 3.70 eV to 4.89 eV, ε₁ is negative for one polarisation and positive for another, and that is the widest of several such stretches. But to count as hyperbolic it has to be larger in size than ε₂ in both, and no such range is 0.05 eV wide. Within that stretch it comes nearest at 4.68 eV, where ε is 1.2 + 9.3i along a, −1.3 + 11i along b and −1.2 + 9.3i along c."]}, "run_times": {"this_property": ["r²SCAN single point with independent-particle optics (12 atoms, 224 k-points, 112-point k-mesh for the optics, 216 bands, k·p interpolation between the k-points): 2.5 min on 4 vCPUs (AMD EPYC)."]}}